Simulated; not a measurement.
{"formula": "VSe2", "space_group": "P-3m1", "property": "the phonon spectrum, its stability, and the vibrational entropy and zero-point energy", "method": {"name": "harmonic phonons, starting from the crystal as relaxed in r²SCAN+rVV10", "program": "dft", "settings": {"functional": "PBEsol"}, "run_in": "PBEsol", "as_run": ["The crystal was first relaxed again in that method, from 20.53 to 19.11 Å³ per atom. Its largest moment there is 0.27 μB, where r²SCAN+rVV10 gave 1.23. That method has no dispersion forces, so the low modes that move whole layers, chains or molecules are unsure."], "by_quantity": ["standard entropy: PBEsol, harmonic, at 298 K, on the crystal relaxed again in that", "heat capacity: PBEsol, harmonic, at constant volume, at 298 K, on the crystal relaxed again in that", "highest phonon at Γ without LO–TO splitting: PBEsol, harmonic, on the crystal relaxed again in that"], "in_general": "Force constants come from frozen waves, after relaxing the crystal again if the functional is another, and the LO–TO splitting from Born charges. Anharmonicity is left out, so a structure that heat keeps stable can have imaginary modes. Soft modes depend strongly on the cell, and therefore on the functional. Nine in ten simple crystals' entropies lie within 6% of measured ones (76 tests; CRC Handbook; Robie and Hemingway, 1995). The DFT code gives the forces and Born charges. Our own scripts find the force constants and frequencies at the calculated wavevectors. phonopy interpolates between them, and the scripts sum over its modes.", "caveats": ["The ground state's runs didn't search the filling of the open d or f shell, so a state of lower energy, perhaps with a gap, may have been missed."]}, "notes": ["Dispersion: every mode's frequency in cm⁻¹ along three lines from Γ, in the reciprocal axes of the conventional cell, up to the wave that doubles the primitive cell. A point with * is interpolated. On a superlattice under 10 Å across, a low mode with * can be off by half or more, as one was in HfVGe."], "caution": "Some of these results are doubtful; see the notes after them.", "structure": {"cell": {"a": 3.407, "c": 6.127}, "sites": [["V", "1a", 0, 0, 0], ["Se", "2d", "1/3", "2/3", 0.2498]], "relaxed_in": "r²SCAN+rVV10", "starting_structure": "a calculated one from the Materials Project"}, "values": {"has_no_imaginary_phonon_by_PBEsol": true, "lowest_optical_phonon_at_Γ_(negative_if_imaginary)_by_PBEsol_in_cm⁻¹": 148, "highest_phonon_at_Γ_without_the_LO_shift_by_PBEsol_in_cm⁻¹": 361, "lowest_phonon_among_the_waves_that_double_the_cell_(negative_if_imaginary)_by_PBEsol_in_cm⁻¹": 26, "most_imaginary_phonon_(negative_or_0_if_there_is_none)_by_PBEsol_in_cm⁻¹": 0, "top_of_the_phonon_spectrum_by_PBEsol_in_cm⁻¹": 361, "mean_phonon_frequency_by_PBEsol_in_cm⁻¹": 178, "ratio_of_the_lowest_phonon_gap's_upper_edge_to_its_lower_(1_if_there_is_no_gap)_by_PBEsol": 1, "zero-point_energy_by_PBEsol_in_meV_per_atom": 33.1, "vibrational_entropy_at_298_K_by_PBEsol_in_J/(K·mol_of_atoms)": 31.5, "harmonic_heat_capacity_at_298_K_by_PBEsol_in_J/(K·mol_of_atoms)": 23.3}, "notes_on_the_results": {"notes": ["Harmonic phonons with PBEsol, by frozen waves at 4 distinct wavevectors, interpolated by phonopy from a superlattice that is at least 6 Å across. The softest waves were calculated again with more k-points. The crystal was first relaxed again in that method, from 20.53 to 19.11 Å³ per atom. Its largest moment there is 0.27 μB, where r²SCAN+rVV10 gave 1.23. That method has no dispersion forces, so the low modes that move whole layers, chains or molecules are unsure. The electrons are smeared by 0.15 eV, which weakens any anomaly that comes from the Fermi surface.", "Structure in PBEsol: {\"group\": \"P-3m1\", \"cell\": {\"a\": 3.277, \"c\": 6.163}, \"sites\": [[\"V\", \"1a\", 0, 0, 0], [\"Se\", \"2d\", \"1/3\", \"2/3\", 0.2546]]} Neighbours: V has 6 Se at 2.46 Å and 6 V at 3.28 Å [VSe₆ octahedron, angles 84 to 96°]. Se has 3 V at 2.46 Å.", "Stability: no mode is imaginary at the wavevectors that were calculated, and the interpolation finds none between them, though it can miss a weak instability to a uniform strain.", "At Γ the optical modes are at 148 (×2), 218, 223 (×2) and 361 cm⁻¹. No mode elsewhere is higher.", "On the zone's boundary, where a wave doubles the cell, the lowest mode at each point is 26 cm⁻¹ at A, 117 cm⁻¹ at L and 124 cm⁻¹ at M. The softest has 76% of its kinetic energy on Se and 24% on V, and moves the atoms mostly perpendicular to c.", "The spectrum has no gap wider than 6 cm⁻¹.", "The mean frequency is 178 cm⁻¹. By element it is 205 for V and 165 for Se. At 298 K the root-mean-square displacement along one axis, averaged over all directions, is 0.087 Å for V and 0.080 Å for Se. The displacements are rough, since they rest on long waves that slide layers, chains or molecules past one another.", "The zero-point energy is 33.1 meV per atom, and the vibrational free energy, with it, is −15 meV per atom at 298 K, −143 at 600 K and −371 at 1000 K. At 298 K the entropy is 31.5 and the heat capacity at constant volume 23.3 J/(K·mol of atoms), which is 93% of 3R. These leave out anharmonicity, thermal expansion, the electrons' part and the spins' part.", "Along (ζ, 0, 0), ζ = 0: 0 (×3), 148 (×2), 218, 223 (×2), 361; ζ = 1/8*: 38, 52, 73, 147, 157, 200, 217, 239, 350; ζ = 1/4*: 77, 95, 128, 146, 171, 187, 201, 251, 323; ζ = 3/8*: 112, 121, 135, 150, 182, 185, 198, 251, 299; ζ = 1/2: 124, 127, 135, 158, 170, 186, 208, 245, 293.", "Along (ζ, ζ, 0), ζ = 0: as above; ζ = 1/6*: 84, 115, 131, 150, 172, 182, 203, 253, 312; ζ = 1/4*: 115, 131, 142, 160, 168, 190, 214, 254, 277; ζ = 1/3*: 128 (×3), 178 (×2), 181, 240 (×2), 259; ζ = 1/2: 124, 127, 135, 158, 170, 186, 208, 245, 293.", "Along (0, 0, ζ), ζ = 0: as above; ζ = 1/8*: 10 (×2), 13, 148 (×2), 217, 222 (×2), 360; ζ = 1/4*: 18 (×2), 24, 147 (×2), 215, 220 (×2), 358; ζ = 3/8*: 24 (×2), 32, 147 (×2), 212, 218 (×2), 355; ζ = 1/2: 26 (×2), 35, 146 (×2), 211, 218 (×2), 354."], "on_the_method": {"caveats": ["Harmonic phonons with PBEsol, by frozen waves at 4 distinct wavevectors, interpolated by phonopy from a superlattice that is at least 6 Å across. The softest waves were calculated again with more k-points. The crystal was first relaxed again in that method, from 20.53 to 19.11 Å³ per atom. Its largest moment there is 0.27 μB, where r²SCAN+rVV10 gave 1.23. That method has no dispersion forces, so the low modes that move whole layers, chains or molecules are unsure."]}}, "run_times": {"this_calculation": ["PBEsol single point (3 atoms, 196 k-points, spin-polarised): 3 s on 4 vCPUs (AMD EPYC).", "PBEsol single point, 19 runs (spin-polarised): from 14 s (3 atoms, 2,592 k-points) to 4.9 min (6 atoms, 3,456 k-points) on 16 vCPUs, summing to 22 min.", "PBEsol relaxation, 2 runs (3 atoms, 726 k-points, spin-polarised, 8 steps): 8 to 15 s each on 4 vCPUs (AMD EPYC).", "PBEsol relaxation (3 atoms, 4,400 k-points, spin-polarised, 6 steps): 11 s on 16 vCPUs (AMD EPYC).", "phonopy, phonon spectrum and thermal properties from given force constants (3 atoms): 2 s on 4 vCPUs (Intel Xeon).", "phonopy, phonon dispersion from given force constants (3 atoms): 1 s on 4 vCPUs (Intel Xeon).", "Together these used 5.8 vCPU-hours."]}}